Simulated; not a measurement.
{"formula": "CaGa2Br8", "space_group": "C2/m", "property": "orbital make-up of the electronic states", "method": {"name": "r²SCAN+rVV10, with Löwdin's projections of the states", "program": "our DFT code", "known_error": "In our tests on 61 crystals, our DFT code and VASP agreed within 0.05 eV on a centre and 1 point on a share nine times in ten, but another choice of orbitals often changes a share by 10 to 60% of itself, and typically moves a centre by 0.1 eV, or by 0.3 for an early metal's d and 0.7 for a metal's p."}, "notes": ["Our DFT code projects the states on free atoms' orbitals, made orthogonal by Löwdin's method, and our own script averages over energy, so counts and shares are approximate.", "A shell's centre is the mean energy of the middle 80% of its filled states, over all its element's atoms, and its marks are the means around their 10% and 90% points. Its count includes its share of the bonds, so a formally empty shell has one too.", "Energies are from the valence-band top, and states are counted down to −17 eV. A shell may have gaps between its marks, so its centre is a mean and needn't be a level. Weight in a distant band can pull a mark far out, and the centre too.", "The shares of the highest filled and the lowest empty state are means over any states that are degenerate with them. Those within 0.3 eV can differ, since a flatter band nearby can outweigh that state.", "The rest of the states lies in shells that aren't named, such as most elements' outer s, or in no orbital, as between the atoms. Most metals' empty p shells aren't projected on, so their neighbours' counts and shares take in part of that weight.", "The empty d shell of Ca is projected on for the shares, and not for the counts.", "The d shell of Ca is wide enough to take in part of the neighbours' states, so its weight in the filled states can be too high.", "These states are calculated without spin–orbit coupling, which would split Br 4p.", "The remaining notes are on the crystal's structure and ground state.", "The gap of a halide in r²SCAN+rVV10 is typically 25 to 35% too narrow, by our tests."], "caution": "The crystal's structure or ground state is in some doubt; see the notes after the results.", "values": {"filled_shells": {"Ga 4s": {"electrons_per_atom": 0.9, "centre_eV": -7.0, "lower_mark_eV": -14.3, "upper_mark_eV": -5.3}, "Ga 4p": {"electrons_per_atom": 1.6, "centre_eV": null, "lower_mark_eV": null, "upper_mark_eV": -2.0}, "Br 4p": {"electrons_per_atom": 5.4, "centre_eV": -1.37, "lower_mark_eV": -3.3, "upper_mark_eV": -0.2}}, "shares_within_0.3_eV_of_the_valence_band_top_percent": {"Br 4p": 98, "Ga 4p": 1, "the rest": 1}, "shares_within_0.3_eV_of_the_conduction_band_bottom_percent": {"Ga 4s": 43, "Br 4p": 34, "Ca 3d": 8, "Ga 4p": 1, "the rest": 14}, "shares_of_the_highest_filled_state_percent": {"Br 4p": 99, "the rest": 1}, "shares_of_the_lowest_empty_state_percent": {"Ga 4s": 41, "Br 4p": 33, "Ca 3d": 6, "the rest": 20}}, "structure": {"cell": {"a": 13.713, "b": 8.114, "c": 6.52, "beta": 95.29}, "sites": [["Ca", "2a", 0, 0, 0], ["Ga", "4i", 0.1838, 0, 0.6309], ["Br", "4i", 0.1805, 0, 0.269], ["Br", "4i", 0.3445, 0, 0.762], ["Br", "8j", 0.0949, 0.2288, 0.7417]], "relaxed_in": "r²SCAN+rVV10", "starting_structure": "a calculated one from the Open Quantum Materials Database"}, "ground_state": {"method": "r²SCAN+rVV10", "program": "our DFT code", "energy_above_hull_meV_per_atom": 6, "magnetic_order": "none"}, "notes_on_the_results": {"notes": ["Part of Ga 4p lies far down, among the s bands, which pull its lower mark down to −14.1 eV, and can pull its centre too, which comes out at −5.99 eV, so neither is given as a value.", "The remaining notes are on the crystal's structure and ground state.", "The crystal's relaxation moved far from the starting structure.", "The crystal lies 6 meV per atom above another structure of this formula, one built by analogy with a form of CuGa₂Cl₈, in space group P2_1/c."]}, "run_times": {"this_property": ["Our DFT code, r²SCAN+rVV10 single point with density of states, 2 runs (11 atoms, 4×4×4 k-mesh, 576-point k-mesh for the density of states): 49 to 50 s each on 16 vCPUs (Intel Xeon).", "Of these, the runs added for the analysis of the shells (methods run: r²SCAN+rVV10) used 13 vCPU-minutes.", "Of these, the runs added for the analysis of the band edges (methods run: r²SCAN+rVV10) used 13 vCPU-minutes.", "A calculation may also rest on runs that weren't added for it."]}}